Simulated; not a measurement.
{"property": "core-level binding energies and their shifts (XPS)", "surface": "Ir(111), with a quarter layer of O in fcc hollows (2×2)", "species": "NF3 (nitrogen trifluoride), after a reaction on the surface. It is split into NO (with O from the slab, with no bond to the surface) and 3 × F (bonded to the surface's Ir). Within the adsorbate 3 F–N bonds opened. Within the slab 3 Ir–O bonds opened.", "structure_from": "r²SCAN+rVV10 in our DFT code relaxed it, after a search with a learned potential. That search was for the whole adsorbate and met this product on the way, so other products may lie lower, and the barrier to it wasn't calculated. In that functional it lies at -3.67 eV from the clean slab and the free adsorbate.", "series": ["Core levels of the products of the adsorption of fluorinating gases on Ir(111), with a quarter layer of O in fcc hollows (2×2), changing the gas", "Core levels of the products of the adsorption of the compounds MF3 on Ir(111), with a quarter layer of O in fcc hollows (2×2), changing the central atom M", "Core levels of the products of the adsorption of NF3 on metals with adsorbed O, changing the metal, with its usual cover of O"], "slab": "The slab was cut from the bulk crystal, with 4 atomic layers. The lowest 2 are held at the bulk's places. Here its cell has 64 Ir, 4 O, N and 3 F in all, on 1.02 nm², which makes 0.98 of the added species per nm².", "definition": "A binding energy is the energy that takes one electron out of that atom's core shell, with the other electrons relaxed and the nuclei held, as in the main line of an X-ray photoelectron spectrum (XPS). It counts from the Fermi level. For a shift from a gas, the clean face's work function is added. A shift is this line less the other, so that a positive one is a higher binding energy. Its initial-state part is the change in the depth of the shell's Kohn–Sham level without a hole, and its final-state part is the rest, which is negative where the hole is better screened. Satellites, multiplets and vibrations are left out.", "method": "Plane-wave PAW DFT in VASP 6.6.1, in r²SCAN, RPBE and PBEsol, all on that one structure, with a cutoff of 450 eV, real-space projectors, Gaussian smearing of 0.15 eV, a shifted 3×3 mesh, and the Coulomb kernel cut off across the vacuum. The PAW files are Ir, O, N_GW and F. Each energy is the difference of two self-consistent total energies, with and without the hole (ΔSCF). The hole is spherical and has no spin, and the rest of the core is frozen. The runs have no spin. The electron goes to the Fermi level. Our own classical correction, for a charge and its mirror image with the calculated dipole, takes out the repulsion of the hole's periodic images. Charges are Bader's, from critic2, and count the hole's own. They're only a rough guide to a shift, since a hole makes its atom's basin swell, and the border between two atoms of one element moves easily. So a species' gain of Bader electrons overstates what the hole draws from the slab, most of all where its atom is bonded to the surface. A bond here is a distance within about 0.4 Å of the sum of two covalent radii.", "scale": "The calculation gives only differences, so each functional is made to match one measured line of each element, which no shift depends on: F 1s at 694.31 eV in HF gas (as given by Beach, 1985); N 1s at 405.52 eV in NH3 gas (as given by Jana and Herbert, 2023); Ir 4f7/2 at 60.8 eV from the Fermi level in iridium (as given by the X-Ray Data Booklet); O 1s at 539.9 eV in H2O gas (as given by Ozaki et al., 2016).", "known_errors": "Our lab check was on faces of metals, clean and with atoms or small molecules. r²SCAN missed 19 measured shifts of the substrate's own top atoms by 0.07 eV on average, or 20% of their mean size (RPBE by 0.06 eV and PBEsol by 0.06 eV), and by 0.1 at most, and had the right sign in 15 of the 15 of 0.2 eV or more. It missed 34 binding energies by 0.20 eV on average, or 0.05% (RPBE by 0.26 eV and PBEsol by 0.27 eV), and by 0.7 at most. In a change of those from one species or surface to another it missed by 0.29 eV, or 23% of the changes' mean size. That met our own marks. It had no case like this one, with such a species on this sort of substrate, so these values' errors may be larger. On the molecules by which we chose the PAW files, r²SCAN's shifts differed on average from those of all-electron PySCF, whose whole core relaxes, by 0.03 eV for F (3%; 8 molecules; 0.01 eV in the final-state part alone), 0.04 eV for N (1%; 8 molecules; 0.02 eV in the final-state part alone) and 0.03 eV for O (2%; 8 molecules; 0.05 eV in the final-state part alone). No all-electron calculation has tested the frozen core of Ir. In tests on Al, Cu or Ru, a line moved by 0.02 eV on average and 0.07 at most with the holes twice as far apart, at the same coverage (6 holes, in PBEsol); by 0.01 eV on average and 0.02 at most with a finer k-mesh (6 holes, in PBEsol); by 0.04 eV on average and 0.14 at most with a cutoff of 600 eV and exact projectors (6 holes, in r²SCAN). At the top of a tall species the holes' distance moved one by 0.11 eV. No thicker slab of a metal was tested. No shift of a surface species from a free molecule was checked against measurements, and such a one also has the error of the face's vacuum level. The lines are for this coverage, and include the field of the species in the other cells. In three PBEsol tests outside metals, a quarter of the coverage moved a line by 0.14 to 0.37 eV, or 14 to 27% of the species' change to the vacuum level. A line also depends on its structure: bonds 0.02 Å shorter moved one molecule's Hf 4f by 0.22 eV.", "substrate": {"about": "Its own lines are of a hole in a supercell of 64 atoms of the bulk crystal, at the slab's calculated lattice. The scales' crystals have lattices of their own, so even a pure metal's line can differ a little from the one that sets its scale.", "binding_energy_eV": {"Ir 4f7/2": {"r²SCAN": 60.81, "RPBE": 60.81, "PBEsol": 60.81}}, "clean_face's_work_function_eV": {"r²SCAN": 5.71, "RPBE": 5.47, "PBEsol": 5.73}, "work_function_with_the_species_in_r²SCAN_eV": 5.54}, "lines": [{"line": "F 1s", "atom": "F1", "which_is": "F, bonded to Ir of the surface", "atoms_like_it_with_itself": 1, "bond_lengths_ang": {"surface Ir": [1.94]}, "height_over_the_clean_face's_outermost_heavy_atom_ang": 0.7, "binding_energy_eV": {"r²SCAN": 681.8, "RPBE": 681.94, "PBEsol": 682.03}, "shifts": [{"from": "free NF3's F bonded to N", "eV": {"r²SCAN": -7.28, "RPBE": -7.18, "PBEsol": -7.0}, "initial-state_part_in_r²SCAN_eV": -3.19, "final-state_part_in_r²SCAN_eV": -4.09}], "in_r²SCAN": {"bader_charge_without_and_with_the_hole_e": [-0.56, 0.01], "species'_gain_of_bader_electrons_with_the_hole": 0.48, "correction_for_the_hole's_images_already_included_eV": -0.01}}, {"line": "F 1s", "atom": "F2", "which_is": "F, bonded to Ir of the surface", "atoms_like_it_with_itself": 2, "bond_lengths_ang": {"surface Ir": [2.0]}, "height_over_the_clean_face's_outermost_heavy_atom_ang": 0.8, "binding_energy_eV": {"r²SCAN": 682.32, "RPBE": 682.38, "PBEsol": 682.52}, "shifts": [{"from": "free NF3's F bonded to N", "eV": {"r²SCAN": -6.76, "RPBE": -6.74, "PBEsol": -6.52}, "initial-state_part_in_r²SCAN_eV": -2.57, "final-state_part_in_r²SCAN_eV": -4.19}], "in_r²SCAN": {"bader_charge_without_and_with_the_hole_e": [-0.57, 0.0], "species'_gain_of_bader_electrons_with_the_hole": 0.58, "range_of_the_like_atoms'_initial-state_shifts_from_this_one_eV": [0.0, 0.14], "correction_for_the_hole's_images_already_included_eV": -0.01}}, {"line": "N 1s", "atom": "N3", "which_is": "N, bonded to O of the surface", "atoms_like_it_with_itself": 1, "bond_lengths_ang": {"surface O": [1.1]}, "height_over_the_clean_face's_outermost_heavy_atom_ang": 2.1, "binding_energy_eV": {"r²SCAN": 400.79, "RPBE": 400.52, "PBEsol": 400.71}, "shifts": [{"from": "free NF3's N bonded to 3 F", "eV": {"r²SCAN": -7.71, "RPBE": -7.89, "PBEsol": -7.69}, "initial-state_part_in_r²SCAN_eV": -0.91, "final-state_part_in_r²SCAN_eV": -6.8}], "in_r²SCAN": {"bader_charge_without_and_with_the_hole_e": [1.06, 0.14], "species'_gain_of_bader_electrons_with_the_hole": 1.85, "correction_for_the_hole's_images_already_included_eV": -0.01}}, {"line": "Ir 4f7/2", "atom": "Ir4", "which_is": "surface Ir bonded to 9 Ir, and to F of the species", "atoms_like_it_with_itself": 3, "bond_lengths_ang": {"Ir": "2.66 to 2.76", "species F": [1.94]}, "height_over_the_clean_face's_outermost_heavy_atom_ang": -1.2, "binding_energy_eV": {"r²SCAN": 60.83, "RPBE": 60.84, "PBEsol": 60.86}, "shifts": [{"from": "the substrate's own line", "eV": {"r²SCAN": 0.02, "RPBE": 0.03, "PBEsol": 0.05}, "initial-state_part_in_r²SCAN_eV": 0.03, "final-state_part_in_r²SCAN_eV": -0.01}], "in_r²SCAN": {"bader_charge_without_and_with_the_hole_e": [0.33, 0.14], "range_of_the_like_atoms'_initial-state_shifts_from_this_one_eV": [-0.15, 0.06], "correction_for_the_hole's_images_already_included_eV": 0.0}}, {"line": "O 1s", "atom": "O5", "which_is": "surface O bonded to N of the species", "atoms_like_it_with_itself": 1, "bond_lengths_ang": {"species N": [1.1]}, "height_over_the_clean_face's_outermost_heavy_atom_ang": 1.9, "binding_energy_eV": {"r²SCAN": 534.19, "RPBE": 533.96, "PBEsol": 534.09}, "in_r²SCAN": {"bader_charge_without_and_with_the_hole_e": [-0.56, -0.47], "correction_for_the_hole's_images_already_included_eV": 0.0}}], "agreement_of_the_functionals": {"shifts_whose_sign_they_agree_on": 3, "shifts_whose_sign_they_disagree_on": 0, "other_shifts_within_0.1_eV_of_zero_in_one_or_more": 1, "their_mean_span": "0.19 eV, or 3% of the shifts' mean size"}, "clean_face's_top_atoms'_binding_energies_in_r²SCAN_eV": ["O bonded to 3 Ir, 0.0 Å deep: 530.22", "Ir bonded to O and 9 Ir, 1.2 Å deep: 60.71", "Ir bonded to 9 Ir, 1.3 Å deep: 60.08", "Ir bonded to 12 Ir, 3.4 Å deep: 60.88"], "structure": {"about": "In Å, with z along the outward normal. The atoms with lines are numbered, and the rest of the species and the slab's nearest atoms follow.", "cell_ang": [[10.844, 0.0, 0.0], [-5.422, 9.391, 0.0], [0.0, 0.0, 20.0]], "atoms": ["F1 0.00 0.00 0.00", "F2 2.80 4.80 0.07", "N3 1.44 3.82 1.35", "Ir4 0.08 0.03 -1.93", "O5 0.46 4.27 1.16", "F 1.59 2.27 0.06", "Ir 2.78 4.72 -1.93", "Ir 1.43 2.38 -1.95", "Ir 1.40 0.82 -4.11", "Ir 0.06 -1.52 -4.14", "Ir -1.28 0.81 -4.14", "Ir 2.80 0.01 -2.00", "Ir -1.37 -2.27 -1.92", "Ir 1.47 -2.32 -1.92", "Ir -2.68 -0.02 -1.91", "Ir -1.29 2.43 -1.93", "O -5.34 -3.07 -0.68", "Ir 0.02 4.70 -1.93", "O 0.03 -3.08 -0.71", "O -2.65 1.58 -0.68", "Ir 4.17 2.38 -2.00", "Ir -3.97 -2.26 -1.91", "Ir 5.51 4.69 -1.92"]}, "run_times": ["the ground state of a slab in VASP, in PBEsol and then RPBE and then r²SCAN (72 atoms): 2,529 s on 16 vCPUs (Intel Xeon).", "a core hole of a slab in VASP, in PBEsol and then RPBE and then r²SCAN, 5 runs (72 atoms): 2,032 to 3,112 s each on 16 vCPUs (AMD EPYC, Intel Xeon)."]}